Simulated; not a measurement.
{"series": "Zn through openings in monolayer 1H-MoS₂", "what_changes": "the opening", "about": "These values are gathered from the members' own records, and the series may have further members that aren't given here. A pair of members is compared in the methods that have both. The methods disagree on it if two put it in opposite orders, each by more than any stated margin, and it's otherwise too close to tell if one is within that margin. Signs are counted likewise. A percentage is null where the mean size is within the margin. Agreement between methods doesn't show that they're right.", "quantities": [{"quantity": "the barrier for one neutral atom to pass through, from where it lands on the upper face (0 where it falls into the opening; a low one can hide a deep trap, as it leaves out the energy to get away), in eV", "methods_and_checks": ["Plane-wave PAW DFT in our DFT code, on a neutral, free-standing sheet. r²SCAN+rVV10 (in TaS₂ and NbS₂, rev-vdW-DF2) relaxed the minima and paths, which the learned potential PET-MAD-S 1.6 proposed, and the other functionals are single points at its structures. The barriers are unchecked, as we found no measured one for a metal's passage through a known opening. Against related measurements, mostly on supported sheets or bulk crystals, r²SCAN+rVV10 missed two of our marks. Taking a top under the free atom's energy plus 0.3 eV as passable, it gave 4 of 5 reported outcomes (3 of them inferred with DFT's help), but not the only one that was blocked, Au at bilayer silica. For K on graphene it gave a binding 46% (0.46 eV) stronger, and a height just over 7% lower, than those on graphite, against marks of 25% and 7%. It met our marks on 6 bond lengths in graphene's holes (1.2% off on average; 4 are EXAFS fits of N-doped carbon powders) and on adatoms' sites and magnetism (5 of 6 right, but not Co's site). The search can miss a lower path or minimum. A second one, with other random starts and twice the effort, moved 5 of 58 random cases' barriers by over 0.1 eV: one down by 0.4 eV (53%), and four up by 8 to 14%. Another learned potential led DFT to a barrier over 0.1 eV lower in 2 of 27 (by 4 to 5%), and to such a deeper minimum in 1 of 28 (by 7% of its binding). Cells about twice as large moved 10 barriers by 0.05 eV on average (1.5% of their mean, but 45% of the smallest), and their binding energies by up to 7%, though the cases that depend most on the k-mesh weren't among them. In 4 cases VASP, on the same structures, differed by up to 0.02 eV in the barrier (at most 8%) and up to 0.13 eV in the binding energy (29% of that one)."], "members": [{"member": "Nb in place of one Mo", "r²SCAN+rVV10": 5.18, "HSE06+rVV10": 4.98, "rev-vdW-DF2": 5.25, "RPBE": 5.54}, {"member": "O in place of both S atoms of one column", "r²SCAN+rVV10": 4.89, "HSE06+rVV10": 4.44, "rev-vdW-DF2": 5.34, "RPBE": 5.58}, {"member": "O in place of one S of the upper face", "r²SCAN+rVV10": 5.2, "HSE06+rVV10": 4.89, "rev-vdW-DF2": 5.61, "RPBE": 5.83}, {"member": "Re in place of one Mo", "r²SCAN+rVV10": 4.06, "HSE06+rVV10": 3.95, "rev-vdW-DF2": 4.56, "RPBE": 4.9}, {"member": "a 21.8° tilt boundary of pentagons and heptagons, with Mo–Mo bonds", "note": "In r²SCAN+rVV10 the opening holds the atom 1.4 eV more tightly than the perfect sheet does, so getting away costs more than passing.", "r²SCAN+rVV10": 0.85, "HSE06+rVV10": 0.91, "rev-vdW-DF2": 0.79, "RPBE": 0.99}, {"member": "a 21.8° tilt boundary of pentagons and heptagons, with S–S bonds", "note": "A trap lies on the path, out of which the atom has to climb about 1.0 eV in r²SCAN+rVV10, more than the barrier from above. The program couldn't confirm that the top is a first-order saddle.", "r²SCAN+rVV10": 0.16, "HSE06+rVV10": 0.12, "rev-vdW-DF2": 0.5, "RPBE": 0.65}, {"member": "no defect", "r²SCAN+rVV10": 5.18, "HSE06+rVV10": 5.0, "rev-vdW-DF2": 5.67, "RPBE": 6.06}, {"member": "one Mo vacancy", "note": "From above the atom relaxes as far as it does from below, so no barrier was found on the way in. What holds it back is the depth of its minimum. In r²SCAN+rVV10 the opening holds the atom 3.6 eV more tightly than the perfect sheet does, so getting away costs more than passing.", "r²SCAN+rVV10": 0.0}, {"member": "one S vacancy in the upper face", "note": "In r²SCAN+rVV10 the cell's moment is 2 μB at the upper landing and 0 at the top, so the barrier assumes that the spin changes freely on the way.", "r²SCAN+rVV10": 4.97, "HSE06+rVV10": 5.06, "rev-vdW-DF2": 4.94, "RPBE": 4.92}, {"member": "two S vacancies, one in each face and as close as they can be", "note": "In r²SCAN+rVV10 the cell's moment is 2 μB at the upper landing and 0 at the top, so the barrier assumes that the spin changes freely on the way.", "r²SCAN+rVV10": 2.83, "HSE06+rVV10": 2.65, "rev-vdW-DF2": 2.77, "RPBE": 3.04}, {"member": "two neighbouring S vacancies in the upper face", "note": "In r²SCAN+rVV10 the cell's moment is 2 μB at the upper landing and 0 at the top, so the barrier assumes that the spin changes freely on the way.", "r²SCAN+rVV10": 3.48, "HSE06+rVV10": 3.79, "rev-vdW-DF2": 3.52, "RPBE": 3.6}, {"member": "a vacancy of one Mo and three of its S neighbours (cut from the upper face)", "note": "From above the atom relaxes as far as it does from below, so no barrier was found on the way in. What holds it back is the depth of its minimum. From below, another drop stopped further out, at a height of -3.4 Å and 1.4 eV higher in r²SCAN+rVV10, and the hop in from there wasn't climbed. In r²SCAN+rVV10 the opening holds the atom 1.6 eV more tightly than the perfect sheet does, so getting away costs more than passing.", "r²SCAN+rVV10": 0.0}, {"member": "two neighbouring empty S columns", "r²SCAN+rVV10": 1.8, "HSE06+rVV10": 1.81, "rev-vdW-DF2": 1.86, "RPBE": 2.04}, {"member": "three empty S columns about one ring", "note": "In r²SCAN+rVV10 the opening holds the atom 2.0 eV more tightly than the perfect sheet does, so getting away costs more than passing.", "r²SCAN+rVV10": 1.67, "HSE06+rVV10": 1.67, "rev-vdW-DF2": 1.8, "RPBE": 2.21}, {"member": "a vacancy of one Mo and all its six S neighbours", "note": "From above the atom relaxes as far as it does from below, so no barrier was found on the way in. What holds it back is the depth of its minimum. In r²SCAN+rVV10 the opening holds the atom 3.8 eV more tightly than the perfect sheet does, so getting away costs more than passing. ", "r²SCAN+rVV10": 0.0}], "agreement": {"margin": 0.1, "all methods": {"on_each_member's_sign": {"agree": 12, "disagree": 0}, "on_each_pair's_order": {"agree": 56, "disagree": 3, "too_close_to_tell": 7}}, "HSE06+rVV10 against r²SCAN+rVV10": {"on_each_member's_sign": {"agree": 12, "disagree": 0}, "on_each_pair's_order": {"agree": 59, "disagree": 1, "too_close_to_tell": 6}, "mean_difference": -0.0833, "mean_absolute_difference_as_percent_of_the_mean_size": 4.8, "mean_absolute_difference_in_changes_between_members_as_percent_of_their_mean_size": 10.8}, "rev-vdW-DF2 against r²SCAN+rVV10": {"on_each_member's_sign": {"agree": 12, "disagree": 0}, "on_each_pair's_order": {"agree": 60, "disagree": 0, "too_close_to_tell": 6}, "mean_difference": 0.195, "mean_absolute_difference_as_percent_of_the_mean_size": 6.6, "mean_absolute_difference_in_changes_between_members_as_percent_of_their_mean_size": 12.2}, "RPBE against r²SCAN+rVV10": {"on_each_member's_sign": {"agree": 12, "disagree": 0}, "on_each_pair's_order": {"agree": 59, "disagree": 1, "too_close_to_tell": 6}, "mean_difference": 0.424, "mean_absolute_difference_as_percent_of_the_mean_size": 12.9, "mean_absolute_difference_in_changes_between_members_as_percent_of_their_mean_size": 16.7}}}, {"quantity": "the atom's binding energy in the deepest minimum that was found at the opening with the sheet's atoms in their places, from the free atom (positive where it binds), in eV", "methods_and_checks": ["Plane-wave PAW DFT in our DFT code, on a neutral, free-standing sheet. r²SCAN+rVV10 (in TaS₂ and NbS₂, rev-vdW-DF2) relaxed the minima and paths, which the learned potential PET-MAD-S 1.6 proposed, and the other functionals are single points at its structures. The barriers are unchecked, as we found no measured one for a metal's passage through a known opening. Against related measurements, mostly on supported sheets or bulk crystals, r²SCAN+rVV10 missed two of our marks. Taking a top under the free atom's energy plus 0.3 eV as passable, it gave 4 of 5 reported outcomes (3 of them inferred with DFT's help), but not the only one that was blocked, Au at bilayer silica. For K on graphene it gave a binding 46% (0.46 eV) stronger, and a height just over 7% lower, than those on graphite, against marks of 25% and 7%. It met our marks on 6 bond lengths in graphene's holes (1.2% off on average; 4 are EXAFS fits of N-doped carbon powders) and on adatoms' sites and magnetism (5 of 6 right, but not Co's site). The search can miss a lower path or minimum. A second one, with other random starts and twice the effort, moved 5 of 58 random cases' barriers by over 0.1 eV: one down by 0.4 eV (53%), and four up by 8 to 14%. Another learned potential led DFT to a barrier over 0.1 eV lower in 2 of 27 (by 4 to 5%), and to such a deeper minimum in 1 of 28 (by 7% of its binding). Cells about twice as large moved 10 barriers by 0.05 eV on average (1.5% of their mean, but 45% of the smallest), and their binding energies by up to 7%, though the cases that depend most on the k-mesh weren't among them. In 4 cases VASP, on the same structures, differed by up to 0.02 eV in the barrier (at most 8%) and up to 0.13 eV in the binding energy (29% of that one)."], "members": [{"member": "Nb in place of one Mo", "r²SCAN+rVV10": 1.02, "HSE06+rVV10": 1.07, "rev-vdW-DF2": 0.52, "RPBE": 0.12}, {"member": "O in place of both S atoms of one column", "r²SCAN+rVV10": 0.33, "HSE06+rVV10": 0.29, "rev-vdW-DF2": 0.22, "RPBE": -0.23}, {"member": "O in place of one S of the upper face", "r²SCAN+rVV10": 0.4, "HSE06+rVV10": 0.35, "rev-vdW-DF2": 0.27, "RPBE": -0.23}, {"member": "Re in place of one Mo", "r²SCAN+rVV10": 0.18, "HSE06+rVV10": 0.2, "rev-vdW-DF2": 0.15, "RPBE": -0.15}, {"member": "a 21.8° tilt boundary of pentagons and heptagons, with Mo–Mo bonds", "r²SCAN+rVV10": 1.61, "HSE06+rVV10": 1.85, "rev-vdW-DF2": 0.88, "RPBE": 0.35}, {"member": "a 21.8° tilt boundary of pentagons and heptagons, with S–S bonds", "note": "The program couldn't confirm that the top is a first-order saddle.", "r²SCAN+rVV10": 1.05, "HSE06+rVV10": 1.06, "rev-vdW-DF2": 0.46, "RPBE": -0.22}, {"member": "no defect", "r²SCAN+rVV10": 0.19, "HSE06+rVV10": 0.21, "rev-vdW-DF2": 0.15, "RPBE": -0.15}, {"member": "one Mo vacancy", "HSE06+rVV10": 4.2, "rev-vdW-DF2": 2.79, "RPBE": 2.27}, {"member": "one S vacancy in the upper face", "r²SCAN+rVV10": 1.08, "HSE06+rVV10": 1.36, "rev-vdW-DF2": 0.51, "RPBE": -0.01}, {"member": "two S vacancies, one in each face and as close as they can be", "r²SCAN+rVV10": 0.64, "HSE06+rVV10": 0.94, "rev-vdW-DF2": 0.09, "RPBE": -0.41}, {"member": "two neighbouring S vacancies in the upper face", "r²SCAN+rVV10": 1.05, "HSE06+rVV10": 1.32, "rev-vdW-DF2": 0.52, "RPBE": 0.0}, {"member": "a vacancy of one Mo and three of its S neighbours (cut from the upper face)", "r²SCAN+rVV10": 1.85, "HSE06+rVV10": 1.77, "rev-vdW-DF2": 1.27, "RPBE": 0.82}, {"member": "two neighbouring empty S columns", "r²SCAN+rVV10": 1.4, "HSE06+rVV10": 1.64, "rev-vdW-DF2": 0.85, "RPBE": 0.3}, {"member": "three empty S columns about one ring", "r²SCAN+rVV10": 2.21, "HSE06+rVV10": 2.19, "rev-vdW-DF2": 1.99, "RPBE": 1.47}, {"member": "a vacancy of one Mo and all its six S neighbours", "r²SCAN+rVV10": 3.96, "HSE06+rVV10": 3.92, "rev-vdW-DF2": 3.64, "RPBE": 3.12}]}]}